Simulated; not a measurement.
{"formula": "SmNi2Si2", "space_group": "I4/mmm", "property": "Bader charges", "method": {"name": "r²SCAN, with Bader's analysis of the density", "program": "our DFT code", "known_error": "In our tests on ten compounds of lanthanides with 4f in the core, our DFT code's charge on the lanthanide was 0.03 to 0.08 e higher than VASP's, and no other element's differed by more."}, "notes": ["A Bader charge is not an oxidation state: in a salt it's usually smaller, and in an alloy it also counts how the atoms share the space.", "Our own script averages the atoms' charges, and gives any maximum of the density on a bond between two like atoms of a non-metal or metalloid to those atoms.", "Electrons between the atoms, as in an electride, count as an atom's unless the density has a maximum there.", "The remaining notes are on the crystal's structure and ground state.", "Sm is calculated as trivalent, with its 4f electrons held in the core, so their moment and levels are left out. Its PAW file is pslibrary's, regenerated with an added f projector that was set by agreement with VASP."], "values": {"mean_charges_e": {"Sm": 1.58, "Ni": -0.57, "Si": -0.22}, "mean_basin_volumes_Å3": {"Sm": 17.0, "Ni": 13.9, "Si": 15.7}}, "structure": {"cell": {"a": 4, "c": 9.523}, "sites": [["Sm", "2a", 0, 0, 0], ["Ni", "4d", 0, 0.5, 0.25], ["Si", "4e", 0, 0, 0.3697]], "relaxed_in": "r²SCAN", "starting_structure": "a measured one from the Crystallography Open Database"}, "ground_state": {"method": "r²SCAN", "program": "our DFT code", "energy_above_hull_meV_per_atom": 0, "magnetic_order_without_4f_moments": "none"}, "run_times": {"this_property": ["Our DFT code, r²SCAN single point with Bader charges (5 atoms, 1,152 k-points): 16 s on 4 vCPUs (AMD EPYC)."]}}